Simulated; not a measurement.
{"material": "P-6m2 TaN(10-10) on Fd-3m TiW(100) [bcc (100)]", "family": "joints between two conductors", "design": {"substrate": "TiW", "film": "TaN P-6m2", "fit": 1}, "method": "One abrupt interface between two stoichiometric slabs in vacuum, at 0 K, with the film strained to the substrate. Indices are on the axes of each space group's standard setting. Each crystal was relaxed beforehand in r²SCAN+rVV10 in VASP. The learned potential PET-MAD ranked its faces and endings, and with D3 chose the arrangement, and but for magnetic metals and some other magnets set the film's thinning and inner displacements and each slab's far face, which DFT holds as they are. r²SCAN+rVV10 in our DFT code (PAW, 480 eV, dipole correction) relaxed up to 6 Å on each side of the interface, and the same atoms of each slab alone, for up to three pairs of endings. The values are those of the pair with the highest work of separation less the cost of its two cuts, which is the potential's less what the bare slabs gain in DFT.", "check_against_measurements": {"summary": "The works were compared with published values for 30 pairs. The 6 pairs of solid elements, whose values rest on estimated surface energies, were 0.27 J/m² off (root mean square), but the 24 of a metal on a carbide, nitride or boride, mostly measured as liquid drops and then raised by 28% (the median by which the solid metals' calculated surface energies exceed their liquids' measured surface tensions), were 1.3 J/m² too high on average, and their differences hardly beat predicting none (1.15 against 1.26 J/m²). The work functions of 41 faces, nearly all of elements, were 0.31 eV off, and 0.11 eV too low on average. Works between other compounds, and the distance, are unchecked. About a fifth of the library was added after this comparison: most of its magnets, ordered alloys and semimetals, every crystal of over 24 atoms, and those with Pr, Nd or a noble gas.", "properties": {"work of separation": {"bar": "missed, with an error in a change of 1.18 J/m², against a bar of 0.45 and 1.44 for predicting no change", "least_change_taken_as_resolved": "1.45 J/m²"}, "contact potential": {"bar": "missed, with an error in a change of 0.41 eV, against a bar of 0.30 and 0.82 for predicting no change", "least_change_taken_as_resolved": "0.45 eV"}}}, "warnings": ["TiW is a small ordered cell, which stands for a crystal whose mixed atoms are usually disordered.", "Nothing tests how far the two crystals would react in time, or whether this interface could be grown. Other faces, endings or oxygen contents can give very different values."], "substrate": {"formula": "TiW", "space_group": "Fd-3m", "lattice_lengths_A": [6.341, 6.341, 6.341], "face": "(100)", "cells_in_the_ending": 1, "outer_planes_before_relaxing": "TiW, TiW at 1.6 Å", "on_the_relaxed_bare_face": "each element's outermost atom lies at a depth of 0.0 Å for Ti and 0.2 Å for W", "bare_work_function_eV": 3.83}, "film": {"formula": "TaN", "space_group": "P-6m2", "lattice_lengths_A": [2.931, 2.931, 2.881], "face": "(10-10)", "cells_in_the_ending": 1, "outer_planes_before_relaxing": "N, Ta at 0.8 Å, N at 2.5 Å", "on_the_relaxed_bare_face": "each element's outermost atom lies at a depth of 0.0 Å for N and 0.6 Å for Ta", "note": "The lattice lengths are the unstrained crystal's, and the bare levels the strained film's.", "bare_work_function_eV": 5.57}, "fit": "5 cells of TaN(10-10) on 2 of TiW(100), with [2-423] along [001], in 40.2 Å² and 82 atoms; the film is strained by −1.6% and −3.2% in the plane and +1.2% along its normal", "values": {"work_of_separation_J_per_m2": 3.34, "shortest_distance_across_A": 1.93, "contact_potential_eV": 1.74}, "standard_errors": {}, "definitions": {"work_of_separation_J_per_m2": "The energy to part the interface into two relaxed slabs, with the film still strained.", "shortest_distance_across_A": "The shortest distance between an atom of the substrate and one of the film.", "contact_potential_eV": "The film's work function less the substrate's, on the bare faces that join."}, "search": ["the learned potential PET-MAD, with D3's dispersion, relaxed 32 placings, and has a work of separation of 3.73 J/m² for this one", "TiW ends, before relaxing and in one cell of its face, in TiW, TiW at 1.6 Å", "TaN ends, before relaxing and in one cell of its face, in N, Ta at 0.8 Å, N at 2.5 Å", "TiW's indices are on its ordered cell's axes, and its (100) is the (100) face of its parent bcc"], "other_endings": [], "bonding": "shortest distance across 1.93 Å (N–Ti, the film's atom first); contacts within 1.17 times their covalent radii and 0.7 Å of both atoms' shortest: N–Ti 7.5 per nm² at 1.93–2.38 Å, N–W 9.9 per nm² at 2.13–2.54 Å, Ta–Ti 2.5 per nm² at 2.69 Å, Ta–W 2.5 per nm² at 2.91 Å", "structure": {"cell_A": [[4.484, 4.484, 0.0], [-4.484, 4.484, 0.0], [0.0, 0.0, 38.4]], "symbols": "Ti W Ti W Ti W Ti W Ti W Ti W Ti W Ti W Ti W Ti W Ti W Ti W Ti W Ti W Ti W Ti W Ta N Ta N Ta N Ta N Ta N Ta N Ta N Ta N Ta N Ta N Ta N Ta N Ta N Ta N Ta N Ta N Ta N Ta N Ta N Ta N Ta N Ta N Ta N Ta N Ta N", "substrate_atoms": 32, "positions_from_the_learned_potential_A": [[-2.24, 4.48, 7.21], [-0.0, 2.24, 7.46], [-2.24, 6.72, 8.79], [0.0, 8.97, 8.81], [-0.0, 2.24, 10.38], [-2.24, 4.48, 10.42], [0.0, 0.0, 11.98], [2.24, 2.24, 11.98], [-2.24, 4.48, 13.55], [0.0, 2.24, 13.55], [-2.21, 6.75, 15.16], [-0.0, 0.01, 15.15], [0.05, 2.29, 16.64], [-2.25, 4.45, 16.68], [0.08, 0.51, 18.44], [-2.17, 6.7, 18.29], [2.25, 4.48, 7.21], [-0.0, 6.73, 7.46], [2.24, 6.72, 8.79], [0.0, 4.48, 8.81], [-0.0, 6.73, 10.38], [2.24, 4.48, 10.42], [-0.0, 4.48, 11.98], [2.24, 6.73, 11.98], [2.24, 4.49, 13.56], [-0.0, 6.73, 13.56], [2.21, 6.72, 15.17], [0.0, 4.5, 15.14], [-0.05, 6.82, 16.75], [2.24, 4.53, 16.76], [-0.1, 4.48, 18.3], [2.24, 6.71, 18.28], [0.01, 8.69, 31.19], [-0.88, 1.52, 30.31], [0.46, 1.07, 28.62], [-0.44, 2.86, 27.76], [0.01, 8.69, 26.06], [-0.88, 1.52, 25.2], [0.46, 1.07, 23.49], [-0.44, 2.86, 22.64], [0.9, 2.41, 20.92], [-0.92, 1.5, 20.06], [-0.88, 6.0, 31.19], [2.7, 3.31, 30.31], [-0.44, 7.34, 28.62], [3.15, 4.65, 27.76], [-0.88, 6.0, 26.06], [2.7, 3.31, 25.2], [-0.44, 7.34, 23.49], [3.15, 4.65, 22.64], [0.01, 8.66, 20.97], [2.71, 3.26, 20.13], [-1.78, 3.31, 31.19], [-2.68, 5.1, 30.31], [-1.33, 4.65, 28.62], [-2.23, 6.45, 27.76], [-1.78, 3.31, 26.06], [-2.68, 5.11, 25.2], [-1.33, 4.66, 23.49], [-2.23, 6.45, 22.64], [-0.89, 6.01, 20.91], [-2.74, 5.16, 20.11], [1.81, 5.11, 31.19], [0.91, 6.9, 30.31], [2.26, 6.45, 28.62], [-3.13, 3.76, 27.76], [1.81, 5.1, 26.06], [0.91, 6.9, 25.2], [2.26, 6.44, 23.49], [-3.12, 3.76, 22.65], [-1.78, 3.33, 20.91], [0.99, 6.91, 20.11], [0.91, 2.41, 31.19], [0.01, 4.21, 30.31], [1.36, 3.76, 28.62], [0.46, 5.55, 27.76], [0.91, 2.41, 26.06], [0.01, 4.21, 25.2], [1.36, 3.76, 23.49], [0.47, 5.55, 22.64], [1.81, 5.1, 20.88], [0.01, 4.22, 20.2]], "relaxed_positions_A": [[-2.24, 4.48, 7.21], [-0.0, 2.24, 7.46], [-2.24, 6.72, 8.79], [0.0, 8.97, 8.81], [-0.0, 2.24, 10.38], [-2.24, 4.48, 10.42], [0.0, 0.0, 11.98], [2.24, 2.24, 11.98], [-2.24, 4.49, 13.57], [-0.0, 2.25, 13.56], [-2.22, 6.76, 15.17], [-0.0, 0.03, 15.16], [0.03, 2.32, 16.66], [-2.27, 4.47, 16.68], [0.12, 0.62, 18.45], [-2.13, 6.75, 18.3], [2.25, 4.48, 7.21], [-0.0, 6.73, 7.46], [2.24, 6.72, 8.79], [0.0, 4.48, 8.81], [-0.0, 6.73, 10.38], [2.24, 4.48, 10.42], [0.0, 4.48, 11.98], [2.24, 6.73, 11.98], [2.23, 4.48, 13.57], [-0.0, 6.73, 13.57], [2.2, 6.7, 15.19], [-0.01, 4.53, 15.15], [-0.04, 6.84, 16.79], [2.23, 4.53, 16.79], [-0.19, 4.46, 18.35], [2.26, 6.71, 18.27], [0.04, 8.65, 31.22], [-0.86, 1.47, 30.34], [0.48, 1.02, 28.65], [-0.42, 2.81, 27.78], [0.03, 8.64, 26.09], [-0.86, 1.47, 25.22], [0.48, 1.02, 23.52], [-0.42, 2.82, 22.65], [0.92, 2.36, 20.95], [-0.89, 1.46, 20.11], [-0.86, 5.95, 31.22], [2.73, 3.26, 30.34], [-0.41, 7.3, 28.65], [3.17, 4.61, 27.78], [-0.86, 5.95, 26.09], [2.73, 3.26, 25.22], [-0.41, 7.3, 23.51], [3.17, 4.61, 22.64], [0.04, 8.61, 20.96], [2.71, 3.21, 20.17], [-1.76, 3.26, 31.22], [-2.66, 5.06, 30.34], [-1.31, 4.61, 28.65], [-2.21, 6.4, 27.78], [-1.76, 3.26, 26.09], [-2.66, 5.06, 25.22], [-1.31, 4.62, 23.51], [-2.22, 6.4, 22.66], [-0.86, 5.96, 20.92], [-2.7, 5.12, 20.16], [1.83, 5.06, 31.22], [0.93, 6.85, 30.34], [2.28, 6.4, 28.65], [-3.11, 3.71, 27.78], [1.83, 5.06, 26.09], [0.93, 6.85, 25.22], [2.28, 6.4, 23.51], [-3.09, 3.71, 22.66], [-1.76, 3.29, 20.94], [1.01, 6.84, 20.15], [0.93, 2.37, 31.22], [0.04, 4.16, 30.34], [1.38, 3.71, 28.65], [0.48, 5.5, 27.78], [0.93, 2.37, 26.09], [0.04, 4.16, 25.22], [1.38, 3.71, 23.52], [0.5, 5.51, 22.65], [1.84, 5.05, 20.91], [0.05, 4.17, 20.24]], "largest_force_eV_per_A": 0.063}, "run_times": ["structure search with the learned potential PET-MAD and D3 (82 atoms): 101 s on 16 vCPUs (Intel Xeon).", "r²SCAN+rVV10 relaxation of a slab in our DFT code, 3 runs (32 to 82 atoms): 89 to 403 s each on 16 vCPUs (Intel Xeon).", "r²SCAN+rVV10 single point of a slab in our DFT code, 3 runs (32 to 82 atoms): 67 to 349 s each on 16 vCPUs (Intel Xeon)."]}